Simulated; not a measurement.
{"material": "amorphous La₆₄Hf₃₀Zr₆ oxide", "nominal_atomic_percent": {"Hf": 11.19, "La": 23.88, "O": 62.69, "Zr": 2.24}, "how_its_cells_were_made": "The learned potential PET-MAD-S 1.6 cooled 6 melts of about 100 atoms (starting temperature 4200 to 4500 K) at 93 to 99 K/ps, with its pressure corrected to DFT's, to 45% of their starting temperature, and then to 300 K in a few ps. VASP, in r²SCAN+rVV10 without spin, then relaxed each glass's atoms and volume at 0 K. Springs kept the hot anions from pairing. So fast a quench leaves more disorder than a real glass has, and the composition may really crystallise or unmix.", "cells": 6, "density": {"method": "The volume that VASP's r²SCAN+rVV10 gave after the learned potential's quench.", "known_error": "It was 4% from the measured density (root mean square) in 45 oxide glasses and dense films.", "g_per_cm3": 7.13}, "thermal_conductivity": {"method": "Calculated by the harmonic theory of Allen and Feldman, in r²SCAN+rVV10 without spin, by our plane-wave PAW DFT code. That relaxed each cell's atoms again at its volume, to 0.003 eV/Å, and found its force constants by perturbation theory, at 500 eV and Γ. They were interpolated to 4×4×4 wavevectors, with the long-ranged forces of the Born charges. A mode's diffusivity sums its couplings to the others by the heat flux, and we gave that sum's delta function a Gaussian's standard deviation of 0.87 to 0.92 meV, which is four spacings of the lower half of the modes. The modes have Bose–Einstein statistics, and the structure is frozen at every temperature. Anharmonicity, the long free paths of sound waves, any electrons' heat and a film's interfaces are left out.", "known_error": "It usually reads low, and it failed its check on films. For about 55 bulk oxide glasses at room temperature, it gave a median 0.8 of the measured value, and 0.65 to 1.1 for eight in ten. About a quarter of those were measured as diffusivities, which we multiplied by our own heat capacities. For 19 oxide and nitride films the median was 0.8 too, but that range was 0.5 to 1.6, and it predicted the changes between one laboratory's films no better than assuming none. In–Zn and In–Ga–Zn oxides read 0.45 to 0.75, and no oxide of Hf or Zr could be checked. Other temperatures are nearly unchecked, and the cold values can be much lower still, as Si₃N₄'s was at 100 K.", "numerical_tests": "In tests on three to fourteen oxide cells each, other k-points, a higher cutoff or HSE06 moved the value at 300 K by under 2%. Twice the atoms moved Al₂O₃'s by 2%, and SiO₂'s by −1 ± 8%. VASP's force constants, with our own sum, agreed within 3% in two cells.", "cautions": ["Some of these results are doubtful; see the notes after them."], "at_300_k_w_per_m_k": 0.762, "its_standard_error_over_the_cells": 0.02, "by_cell_at_300_k_w_per_m_k": {"1": 0.752, "2": 0.744, "3": 0.784, "4": 0.761, "5": 0.702, "6": 0.826}, "thermal_diffusivity_at_300_k_mm2_per_s": 0.34, "by_temperature_w_per_m_k": {"100 K": 0.427, "150 K": 0.564, "200 K": 0.658, "250 K": 0.72, "300 K": 0.762, "400 K": 0.811, "500 K": 0.837, "600 K": 0.852}, "notes_on_the_results": {"cautions": ["In cell 5, the Bragg reflections are near or over our limit for a glass, so there may be some crystalline order.", "In cell 6, some interpolated modes away from Γ are imaginary, and are left out."]}}, "minimum_thermal_conductivity": {"method": "Cahill and Pohl's formula, for comparison, with the speeds of sound from Voigt's averages of VASP's r²SCAN+rVV10 elastic constants. For those a learned potential proposed how the ions follow a strain.", "known_error": "For about 75 oxides and nitrides, the value at 300 K was a median 1.0 times the measured one, and 0.7 to 1.6 for eight in ten. Such cells' Young's moduli average about a fifth under the measured ones, so the speeds are probably a tenth low.", "longitudinal_and_transverse_speeds_km_per_s": [4.55, 2.28], "at_300_k_w_per_m_k": 0.76, "at_high_temperature_w_per_m_k": 0.83}, "thermodynamics": {"method": "Our harmonic sums over the same r²SCAN+rVV10 modes of our DFT code, at constant volume.", "known_error": "They weren't checked against measurements. They leave out anharmonicity, expansion, the glass transition and the configurational entropy.", "heat_capacity_j_per_g_k": {"100 K": 0.153, "150 K": 0.217, "200 K": 0.262, "250 K": 0.293, "300 K": 0.314, "400 K": 0.34, "500 K": 0.354, "600 K": 0.362}, "vibrational_entropy_at_300_k_j_per_k_and_mole_of_atoms": 24.4, "zero_point_energy_mev_per_atom": 55.0}, "vibrations": {"method": "Our sums over the same harmonic r²SCAN+rVV10 modes and Allen–Feldman diffusivities of our DFT code, with the cells pooled. A participation ratio is 1 where all atoms share a mode's energy equally.", "known_error": "They weren't checked against measurements. In four cells of various glasses, VASP's wavenumbers agreed within about 5 cm⁻¹ (root mean square). So small a cell describes the lowest band poorly, and overstates a localised mode's participation ratio.", "columns": ["per cent of the modes", "their mean diffusivity in mm²/s", "per cent of the conductivity at 300 K", "their mean participation ratio at Γ", "per cent of the infrared intensity at Γ, by the Born charges of every cell"], "by_wavenumber_per_cm": {"0 to 50": [3.0, 0.712, 7.7, 0.21, 0.4], "50 to 100": [11.2, 0.468, 18.6, 0.27, 1.6], "100 to 150": [12.3, 0.398, 17.1, 0.3, 4.1], "150 to 200": [10.7, 0.309, 11.1, 0.37, 7.9], "200 to 250": [9.3, 0.24, 7.3, 0.38, 12.4], "250 to 300": [8.9, 0.282, 7.7, 0.34, 23.1], "300 to 350": [8.6, 0.312, 7.9, 0.33, 19.0], "350 to 400": [7.7, 0.297, 6.3, 0.32, 9.8], "400 to 450": [6.5, 0.278, 4.6, 0.3, 5.5], "450 to 500": [6.0, 0.3, 4.3, 0.3, 6.0], "500 to 550": [5.3, 0.3, 3.5, 0.29, 4.4], "550 to 600": [4.0, 0.297, 2.3, 0.25, 3.1], "600 to 650": [2.1, 0.279, 1.1, 0.18, 1.2], "650 to 700": [2.5, 0.097, 0.4, 0.14, 0.9], "700 to 750": [1.4, 0.047, 0.1, 0.09, 0.4], "750 to 800": [0.4, 0.01, 0.0, 0.04, 0.2]}}, "dielectric_response": {"method": "Perturbation theory in r²SCAN+rVV10 by our DFT code, on a shifted 2×2×2 mesh, with the ions' part from the harmonic modes at Γ. One soft mode can dominate that part in a cell, so these are medians over every cell.", "known_error": "These weren't themselves checked against measurements. In 356 oxide cells both constants were a median 2% above those of a method in VASP, whose static constant erred by about 25% against measured oxides. That one was 1.6 to 1.8 times too high for five of nine films with much La or Zr, and only 0.4 to 0.6 of the four highest measured constants, those of Nb₂O₅, SrTa₂O₆, LaLuO₃ and a bismuth borate.", "electronic_dielectric_constant": 4.3, "static_dielectric_constant": 25.7, "mean_born_charges_e": {"Hf": 4.81, "La": 4.16, "O": -2.62, "Zr": 4.85}}, "run_times": ["r²SCAN+rVV10 relaxation, perturbation theory with a field and Allen–Feldman sums in our DFT code, 6 runs (99 to 102 atoms): 717 to 929 s each on 16 vCPUs (AMD EPYC)."]}